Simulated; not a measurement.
{"formula": "LaPdGa", "space_group": "Pnma", "property": "vacancy", "of": {"defect": "Ga vacancy", "charge": 0}, "method": {"name": "r²SCAN supercell, relaxed in a fixed cell", "program": "our DFT code", "known_error": "In 25 pure metals the vacancy's energy was 0.3 eV from the measured one on average and up to 1.1 eV off; no alloy or metallic compound was checked, and of magnetic compounds only two oxides, whose O vacancies were 0.3 and 0.9 eV too high."}, "notes": ["It is in a supercell of 48 atoms that repeats every 10.6 Å.", "In the compound the chemical potential of Ga is at most its element's, and wherever it is lower, the vacancy costs less by as much."], "caution": "The crystal's structure or ground state is in some doubt; see the notes after the results.", "values": {"formation_energy_with_its_atom_put_in_its_element_eV": 1.72, "the_same_with_no_atom_moved_eV": 1.96, "element_as": "α-Ga (space group Cmce)", "change_of_net_moment_muB": 0.0}, "structure": {"cell": {"a": 7.289, "b": 4.642, "c": 7.707}, "sites": [["La", "4c", 0.0319, 0.25, 0.192], ["Pd", "4c", 0.2903, 0.25, 0.9023], ["Ga", "4c", 0.1638, 0.25, 0.5772]], "relaxed_in": "r²SCAN", "starting_structure": "a calculated one from the Open Quantum Materials Database"}, "ground_state": {"method": "r²SCAN", "program": "our DFT code", "energy_above_hull_meV_per_atom": 0, "magnetic_order": "none"}, "notes_on_the_results": {"notes": ["Relaxing moves the nearest atoms: 4 Pd by 0.14 Å outwards on average; 1 La by 0.22 Å inwards.", "A learned potential (PET-OMat) gave DFT its first guess, and found no other low minimum by pushing the atoms around this vacancy.", "The remaining notes are on the crystal's structure and ground state.", "Only estimates put some other structures of this formula higher, so one may still be lower. They rest partly on a stored DFT result in ABINIT's r²SCAN, shifted by a fit to the scale of our DFT code's r²SCAN, and partly on a structure that a learned potential relaxed, and DFT didn't."]}, "run_times": {"this_property": ["The learned potential PET-OMat, relaxations of a supercell with a vacancy (47 atoms, 1 defect position): 43 s on 16 vCPUs (AMD EPYC).", "Our DFT code, r²SCAN relaxation in a fixed cell, 2 runs (16 k-points, 4 steps): 2.5 min (48 atoms) and 4.0 min (47 atoms) on 4 vCPUs (Intel Xeon).", "Our DFT code, r²SCAN single point, 5 runs: from 13 s (12 atoms, 64 k-points) to 9.4 min (47 atoms, 16 k-points, spin-polarised) on 4 vCPUs, summing to 18 min.", "Our DFT code, r²SCAN single point (47 atoms, 128 k-points): 3.5 min on 16 vCPUs (AMD EPYC).", "Together these used 2.7 vCPU-hours.", "Its runs, timed or not, include those on the perfect crystal, but not any shared ones behind its element's energy."]}}